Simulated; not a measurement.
{"formula": "Sr2Ag4InGe3", "space_group": "P-4m2", "property": "plasma frequency and Fermi velocity", "method": {"name": "r²SCAN", "program": "The DFT code and BoltzTraP2 26.3.1", "known_error": "In our tests on 28 metals, its plasma frequencies missed the measured ones by 13% in the median and were mostly too high, most of all in the magnets Fe and FeSn, at 1.7 and 2.6 times the measured."}, "notes": ["BoltzTraP2 interpolated the bands from 243 irreducible k-points. The sums over the Fermi surface are at 300 K, without spin–orbit coupling. The plasma frequency is Drude's, unscreened. All electrons are taken to have one mean free path λ, which isn't calculated. Correlations that make electrons heavier are left out."], "structure": {"cell": {"a": 4.445, "c": 11.383}, "sites": [["Sr", "2g", 0, 0.5, 0.2372], ["Ag", "1a", 0, 0, 0], ["Ag", "1b", 0.5, 0.5, 0], ["Ag", "2g", 0, 0.5, 0.6452], ["In", "1c", 0.5, 0.5, 0.5], ["Ge", "1d", 0, 0, 0.5], ["Ge", "2g", 0, 0.5, 0.8708]], "relaxed_in": "r²SCAN", "starting_structure": "a calculated one from the Alexandria database"}, "values": {"plasma_frequency_eV": 4.82, "rms_fermi_velocity_1e5_m_per_s": 7.05, "resistivity_times_mean_free_path_1e-16_ohm_m2": 15.3, "lowest_plasma_frequency_eV": 3.96, "highest_plasma_frequency_eV": 5.2, "resistivity_times_mean_free_path_along_best_axis_1e-16_ohm_m2": 13.1, "resistivity_times_mean_free_path_along_worst_axis_1e-16_ohm_m2": 22.7}, "ground_state": {"method": "r²SCAN", "program": "dft", "energy_above_hull_meV_per_atom": 78, "magnetic_order": "none"}, "notes_on_the_results": {"notes": ["The plasma frequency is 5.20 eV in the ab plane and 3.96 along c, with a root mean square of 4.82. On their own k-mesh, these sums have 0.40 states per eV and atom at the Fermi level.", "The resistivity times λ is 13.1 × 10⁻¹⁶ Ω m² in the ab plane and 22.7 along c, with a harmonic mean of 15.3."]}, "run_times": {"this_property": ["r²SCAN single point with band energies (10 atoms, 196 k-points, bands at 45 k-points): 31 s on 4 vCPUs (AMD EPYC).", "r²SCAN single point with band energies, 4 runs (10 atoms, 196 k-points): from 9 s (bands at 105 k-points) to 38 s (bands at 320 k-points) on 16 vCPUs (AMD EPYC), summing to 1.8 min.", "BoltzTraP2, band interpolation and Boltzmann transport, 3 runs (10 atoms, 6 bands): from 4 s (45 irreducible k-points) to 7 s (243 irreducible k-points) on 4 vCPUs (AMD EPYC), summing to 16 s.", "Together these used 31 vCPU-minutes."]}}